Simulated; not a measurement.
{"formula": "MgGa2Al2", "space_group": "C2/c", "property": "optical response and colour of a metal", "method": {"name": "r²SCAN", "program": "dft", "known_error": "In our tests on 21 metals, its reflectance near 633 nm missed the measured one by 4 percentage points in the median, but by 19 to 28 in copper, TiN and AuAl₂, and in an earlier test by 38 in VN."}, "notes": ["The spectrum is that of independent particles, without local fields or spin–orbit coupling. The free electrons' damping isn't calculated, but taken as 0.1 eV. The transitions between bands are smeared by 0.1 eV, and their lifetimes, which would smooth peaks and dips, are left out.", "A reflectance is a flat surface's at normal incidence, and the colour is that of its mirror reflection in daylight. They and ε are means over polarisations. The film is free-standing and has that mean ε, and the sunlight is AM1.5G. The sphere is far smaller than the wavelength, and a value for a range is a mean over photon energy.", "The lowest plasmon is taken as the first energy at which ε₁ rises through zero with an ε₂ under 2, or under 5 if that zero is sharp. The strongest peak of energy loss can lie far higher. Over 8 eV ε₁ often grazes zero, so the plasmon can be many eV wide, and another zero could have counted. Its energy hasn't been tested against measurement."], "caution": "The crystal's structure or ground state is in some doubt; see the notes after the results.", "structure": {"cell": {"a": 7.459, "b": 12.714, "c": 4.93, "beta": 130.6}, "sites": [["Mg", "4e", 0, 0.15, 0.25], ["Ga", "4e", 0, 0.3768, 0.25], ["Ga", "4e", 0, 0.7385, 0.25], ["Al", "8f", 0.2431, 0.058, 0.9918]], "relaxed_in": "r²SCAN", "starting_structure": "a calculated one from the Alexandria database"}, "values": {"unscreened_plasma_energy_of_free_electrons_eV": 7.96, "least_unscreened_plasma_energy_over_polarisations_eV": 7.23, "polarisation_of_plasmon_and_onset": "in the direction in which the crystal conducts best", "lowest_plasmon_eV": 14.13, "interband_onset_eV": null, "reflectance_percent": {"450 nm": 88, "550 nm": 88, "633 nm": 88, "650 nm": 88}, "permittivity_at_633_nm": {"ε1": -49, "ε2": 26}, "interband_ε2": {"0.5 eV": 221, "0.75 eV": 139, "1 eV": 105, "1.25 eV": 69, "1.5 eV": 49, "2 eV": 24, "3 eV": 7.6, "5 eV": 1.6}, "plasmonic_quality_−ε1/ε2_at_633_nm": 1.9, "colour_CIELAB": {"L*": 95, "a*": 0, "b*": 0, "C*": 0}, "sunlight_absorbed_by_an_opaque_piece_percent": 12, "daylight_through_a_10_nm_film_percent": 9, "width_of_hyperbolic_range_eV": 0.0, "absorption_of_a_small_sphere_in_water_um2_per_um3": {"400 to 700 nm": 3.5, "700 to 1350 nm": 0.98}, "mean_interband_ε2_from_800_to_2500_nm": 108}, "ground_state": {"method": "r²SCAN", "program": "dft", "energy_above_hull_meV_per_atom": 123, "magnetic_order": "none"}, "notes_on_the_results": {"notes": ["The free electrons' plasma energy is 7.96 eV (8.6 along c, 8.0 along b and 7.2 perpendicular to the bc plane). The plasmon is given for light polarised in the direction in which the crystal conducts best. With the transitions between bands, the lowest plasmon lies at 14.13 eV, where that polarisation's ε₁ rises through zero and ε₂, with the free electrons' part, is 0.07.", "For light polarised in the direction in which the crystal conducts best, the ε₂ of the transitions between bands is already over 1 at 0.3 eV, the lowest energy that is looked at, so no onset is given. A clear window, in which it stays under 1 just above the plasmon, is looked for only where the plasmon lies under 5 eV.", "At 633 nm, depending on the polarisation, the reflectance runs from 86 to 90%, a contrast of 4 points.", "The absorption of a small sphere of it in water has no strong, clear peak between 0.5 and 5 eV, but rises to 37 μm² per μm³ by 5 eV. The sphere's plasmon needs ε₁ near −3.5 and a small ε₂.", "The remaining notes are on the crystal's structure and ground state.", "Another structure of this formula, one built by analogy with a form of CaGa₂Al₂, in space group I4/mmm, lies 65 meV per atom below the crystal."]}, "run_times": {"this_property": ["r²SCAN single point with independent-particle optics (10 atoms, 336 k-points, 168-point k-mesh for the optics, 98 bands, k·p interpolation between the k-points): 2.0 min on 4 vCPUs (Intel Xeon)."]}}